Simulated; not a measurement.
{"formula": "KRu(PO4)2", "space_group": "P-1", "property": "effective masses", "method": {"name": "r²SCAN without spin–orbit coupling or phonons, as the bare bands' conductivity masses, averaged over each edge's carriers at 300 K", "program": "The DFT code and BoltzTraP2 26.3.1"}, "notes": ["A carrier's mass is the harmonic mean over directions.", "The distance to the next band is the least at one k-point, among the states within 0.1 eV of the edge.", "The moments are held in their order, which a real crystal may have lost at 300 K. Another order, even of nearly the same energy, can halve or double a heavy mass.", "Values are capped at 50 mₑ. A heavier mass is only rough, and the interpolation's noise can make it far too light.", "The remaining notes are on the crystal's structure and ground state.", "r²SCAN can choose the wrong magnetic order, or give one to a crystal that really has none."], "caution": "Some of these results are doubtful; see the notes after them.", "structure": {"cell": {"a": 4.786, "b": 4.819, "c": 8.008, "alpha": 86.27, "beta": 86.13, "gamma": 65.24}, "sites": [["K", "1a", 0, 0, 0], ["Ru", "1b", 0, 0, 0.5], ["P", "2i", 0.37, 0.3687, 0.3013], ["O", "2i", 0.2317, 0.2383, 0.4517], ["O", "2i", 0.2603, 0.716, 0.3347], ["O", "2i", 0.2736, 0.7791, 0.6787], ["O", "2i", 0.2961, 0.3247, 0.1315]], "relaxed_in": "r²SCAN", "starting_structure": "a calculated one, made by putting other elements into a structure from the Materials Project or the Crystallography Open Database and relaxing it with the learned potential PET-OMat"}, "values": {"electron_mass_mₑ": 5.0, "electron_masses_by_direction_mₑ": {"along b": 1.7, "at 16° from [10−1]": "over 50", "at 24° from [1−11]": "over 50"}, "electron_density_of_states_mass_mₑ": 9.3, "effective_density_of_conduction_states_at_300_K_per_cm3": 7.2e+20, "distance_to_the_next_conduction_band_of_its_spin_eV": 0.17, "hole_mass_mₑ": 2.5, "hole_masses_by_direction_mₑ": {"at 6° from the normal to the bc plane": 1.2, "at 5° from b": 3.0, "normal to the ab plane": "over 50"}, "hole_density_of_states_mass_mₑ": 5.3, "effective_density_of_valence_states_at_300_K_per_cm3": 3e+20, "distance_to_the_next_valence_band_of_its_spin_eV": 0.0}, "ground_state": {"method": "r²SCAN", "program": "dft", "energy_above_hull_meV_per_atom": 0, "magnetic_order": "antiferromagnetic"}, "notes_on_the_results": {"notes": ["Electrons: 1.69 mₑ along b, 160 at 16° from [10−1] and 420 at 24° from [1−11], with a harmonic mean of 4.99. Their density-of-states mass, with all bands and valleys, is 9.34 mₑ. At the edge's own wavevector, the next band of its spin lies 0.22 eV higher. Among the states within 0.1 eV of the edge, that vertical distance falls to about 0.17 eV.", "Holes: 1.20 mₑ at 6° from the normal to the bc plane, 2.96 at 5° from b and 68 normal to the ab plane, with a harmonic mean of 2.53. Their density-of-states mass, with all bands and valleys, is 5.26 mₑ. At the edge's own wavevector, the next band of its spin lies 0.08 eV lower. Among the states within 0.1 eV of the edge, that vertical distance falls to zero.", "HSE06 puts a band edge in another valley, so the masses may differ from these.", "The gap of these bands, 1.01 eV, is well under HSE06's, 2.17, so their edges may be other states than the real ones, or have other shapes.", "The magnetic cell is twice as large as the crystal's primitive cell. That folds the bands, so the next band can be the same one, brought from another wavevector.", "The remaining notes are on the crystal's structure and ground state.", "The crystal's relaxation began in space group C2/m with 12 atoms in the primitive cell, and didn't keep that symmetry.", "Without a U, the gap in r²SCAN of a compound with moments on an open d shell can be several times too narrow.", "The ground state leaves out spin–orbit coupling, which is strong on Ru, and can change or remove the moments, and with them the order and any gap."], "on_the_method": {"known_error": "We have no test on magnets or on bands as narrow as its electrons', whose masses depend strongly on the functional, and whose real carriers often hop as small polarons."}}, "run_times": {"this_property": ["r²SCAN single point with band energies, 5 runs (24 atoms, 128 k-points, spin-polarised): from 54 s (bands at 267 k-points) to 3.2 min (bands at 320 k-points) on 16 vCPUs (Intel Xeon), summing to 8.0 min.", "BoltzTraP2, band interpolation and Boltzmann transport (24 atoms, 16 bands, 632 irreducible k-points): 14 s on 4 vCPUs (AMD EPYC).", "Together these used 2.2 vCPU-hours."]}}